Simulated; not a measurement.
{"formula": "BaCa4Au5", "space_group": "P4/mmm", "property": "Bader charges", "method": {"name": "r²SCAN, with Bader's analysis of the density", "program": "our DFT code", "known_error": "In our tests on over 100 crystals, our DFT code's and VASP's mean charges of an element differed by 0.01 e in the median, and by about 0.3 e at most, in perchlorates, where our DFT code's match a calculation with all the electrons."}, "notes": ["Sites are numbered by element in the order of the structure's list, and are given only where an element's atoms differ by 0.05 e or more.", "A Bader charge is not an oxidation state: in a salt it's usually smaller, and in an alloy it also counts how the atoms share the space.", "Our own script averages the atoms' charges, and gives any maximum of the density on a bond between two like atoms of a non-metal or metalloid to those atoms.", "Electrons between the atoms, as in an electride, count as an atom's unless the density has a maximum there.", "The values leave out spin–orbit coupling."], "structure": {"cell": {"a": 3.696, "c": 18.242}, "sites": [["Ba", "1a", 0, 0, 0], ["Ca", "2g", 0, 0, 0.2119], ["Ca", "2g", 0, 0, 0.4042], ["Au", "1d", 0.5, 0.5, 0.5], ["Au", "2h", 0.5, 0.5, 0.1219], ["Au", "2h", 0.5, 0.5, 0.3072]], "relaxed_in": "r²SCAN", "starting_structure": "a calculated one from the Alexandria database"}, "values": {"mean_charges_e": {"Ba": 1.17, "Ca": 1.39, "Au": -1.35}, "charges_of_unlike_sites_e": {"Au1": -1.41, "Au2": -1.29, "Au3": -1.38}, "mean_basin_volumes_Å3": {"Ba": 26.1, "Ca": 13.9, "Au": 33.5}}, "ground_state": {"method": "r²SCAN", "program": "our DFT code", "energy_above_hull_meV_per_atom": 48, "magnetic_order": "none"}, "run_times": {"this_property": ["Our DFT code, r²SCAN single point with Bader charges (10 atoms, 507 k-points): 28 s on 4 vCPUs (AMD EPYC)."]}}